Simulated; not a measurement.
{"formula": "La5RuSn2", "space_group": "Pbam", "property": "Mössbauer parameters", "of": {"nucleus": "99Ru"}, "method": {"name": "r²SCAN", "program": "dft", "known_error": "In our tests its isomer shifts missed 11 measured ones by 0.06 mm/s on average, of a range of 1.9."}, "notes": ["The parameters are for atoms at rest. Velocities are for the γ ray of 89.4 keV. The coupling is eQVzz, for the excited level's tabulated quadrupole moment Q of +231 mb (Stone, IAEA, INDC(NDS)-0833, 2021).", "The isomer shift is against Ru metal, from the density at the nucleus by a straight line that is fitted to the measured shifts of 11 sites. Four of those are complex ions, which we calculated in salts of our own choice. We haven't compared this nucleus's calculated couplings with measured ones.", "Spin–orbit coupling is left out, which can move the gradients at and beside Sn. In our tests it moved some heavy elements' by next to nothing, and Bi's in Bi₂Se₃ by over half."], "values": {"sites": {"Ru": {"isomer_shift_mm_per_s": 0.29, "quadrupole_coupling_mm_per_s": 1.26, "Vzz_1e21_V_per_m2": 16.3, "asymmetry": 0.38, "Vzz_axis": "towards a neighbouring La"}}}, "structure": {"cell": {"a": 8.375, "b": 12.643, "c": 4.826}, "sites": [["La", "2a", 0, 0, 0], ["La", "4g", 0.1253, 0.3042, 0], ["La", "4h", 0.1921, 0.5664, 0.5], ["Ru", "2c", 0, 0.5, 0], ["Sn", "4h", 0.0845, 0.8294, 0.5]], "relaxed_in": "r²SCAN", "starting_structure": "a calculated one from the Alexandria database"}, "ground_state": {"method": "r²SCAN", "program": "dft", "energy_above_hull_meV_per_atom": 0, "magnetic_order": "none"}, "notes_on_the_results": {"notes": ["By Löwdin's projections, Ru's d orbitals hold 7.49 electrons, and dxy + dx²−y² − (dxz + dyz)/2 − dz² is +0.10, with z along the axis of Vzz. These counts move charge from anions to cations, so they compare only between sites with like neighbours, and to about 0.03 electron. A positive imbalance makes Vzz more positive, but uneven p orbitals, which aren't counted, often outweigh it."]}, "run_times": {"this_property": ["r²SCAN single point with electric field gradients, 2 runs (16 atoms): 17 s (160 k-points) and 31 s (384 k-points) on 16 vCPUs (AMD EPYC).", "r²SCAN single point (16 atoms, 160 k-points): 36 s on 16 vCPUs (AMD EPYC).", "Together these used 22 vCPU-minutes."]}}